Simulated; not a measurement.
{"formula": "TiSnO4", "space_group": "Cm", "property": "point defect", "of": {"defect": "Al on Ti's site", "site": ["Ti", "2a", 0, 0, 0]}, "method": {"name": "HSE06 supercell at one k-point, with the atoms held where r²SCAN left them after a search in PBEsol, and corrected for its size", "program": "VASP 6.6.1, with our DFT code for the band gap and the permittivities, and pydefect 0.10.1 for the correction", "known_error": "Only two deep acceptors' levels were checked, which were 0.06 and 0.13 eV deeper than measured; it binds localised holes less deeply than our study in r²SCAN, by up to 2 eV in the widest gaps."}, "notes": ["Charges from +1 to −1 were calculated, in a supercell of 90 atoms whose images lie 9.9 Å apart. There, at one mean-value k-point, away from Γ, VASP relaxed twelve defect structures with PBEsol, and then, with r²SCAN, the best at each charge that the defect held. A relaxation stops, often at its first step in the second functional, once it is predicted to gain under 4 meV more in the first or 8 meV in the second, and that gain is counted. One that runs out of steps may have up to 50 meV left. The size correction (after Kumagai and Oba) uses a static permittivity of 19 to 59 by axis. Of three sites it is on the one that is lowest at a charge of −1, by 0.16 and 0.17 eV in PBEsol. Its other charges were started only there, and on another site its levels may differ.", "VASP then ran HSE06 on three of the defect's structures and on the perfect cell, with the atoms held. Those are the states that were stable in r²SCAN or might become so, and the hybrid hasn't tested any other charge. The valence-band top is the perfect cell's highest level, moved by r²SCAN's step from its k-point to the true top, and the gap of 3.7 eV is HSE06's by our DFT code. These values leave out spin–orbit coupling, which hardly changes the ground state's gap.", "This Al has no valence electron left to give once the defect's charge is −1, so at +1 the further holes are on the host's atoms. Only the nearest neighbours are listed, so longer bonds may be left out.", "In such a compound of Ti, HSE06's gap may be too wide as well as too narrow, and the levels' depths err with it.", "The remaining notes are on the crystal's structure and ground state.", "The gap in r²SCAN is typically 20 to 30% too narrow, by our tests."], "caution": "Some of these results are doubtful; see the notes after them.", "structure": {"cell": {"a": 9.078, "b": 6.603, "c": 7.346, "beta": 112.33}, "sites": [["Ti", "2a", 0, 0, 0], ["Ti", "2a", 0.02, 0, 0.5073], ["Ti", "2a", 0.3414, 0, 0.8175], ["Sn", "2a", 0.343, 0, 0.317], ["Sn", "2a", 0.6761, 0, 0.1499], ["Sn", "2a", 0.6811, 0, 0.6532], ["O", "2a", 0.1153, 0, 0.7772], ["O", "2a", 0.2446, 0, 0.5303], ["O", "2a", 0.4383, 0, 0.1052], ["O", "2a", 0.5667, 0, 0.8463], ["O", "2a", 0.7909, 0, 0.4534], ["O", "2a", 0.9136, 0, 0.1893], ["O", "4b", 0.0144, 0.297, 0.4802], ["O", "4b", 0.1692, 0.1922, 0.1442], ["O", "4b", 0.351, 0.3019, 0.829]], "relaxed_in": "r²SCAN", "starting_structure": "a calculated one from the Materials Project"}, "values": {"host_band_gap_eV": 3.67, "stable_charges": [1, -1], "transition_levels": [{"charges": "+1/-1", "above_valence_band_eV": 0.76, "below_conduction_band_eV": 2.91}]}, "ground_state": {"method": "r²SCAN", "program": "our DFT code", "energy_above_hull_meV_per_atom": 34, "magnetic_order": "none"}, "notes_on_the_results": {"notes": ["As the Fermi level rises through the gap, the defect's charge goes from +1 to −1. (+1/−1) lies 0.76 eV above the valence-band top and 2.91 eV below the conduction-band bottom. It takes more than one electron at once (negative U), and there the charge 0 lies 0.11 eV higher.", "Counting from the valence-band top, the study from r²SCAN's energies, in the same gap, has (+1/0) unsettled at 0.44 eV; (0/−1) at 0.78 eV. That study's energy at a charge of 0 isn't plain r²SCAN's, whose self-interaction tends to spread a carrier. The trapped hole's energy is taken from its orbital, as calculated in the same structure without that carrier.", "At a charge of −1, it has 6 O at 1.89 to 2.14 Å, where Ti had 6 O at 1.84 to 2.25 Å. At a charge of +1, it has 6 O at 1.82 to 2.00 Å, where Ti had 5 O at 1.84 to 1.96 Å, and lies 0.4 Å off the site, and one O atom has moved 1.0 Å off its site, and two O have formed a bond of 1.52 Å.", "At a charge of +1, HSE06 leaves a force of 0.8 eV/Å, net of any in the perfect cell, on an atom, so that state might gain up to some tenths of an eV by relaxing. With self-interaction taken out, the study in r²SCAN traps a hole 0.78 eV from the valence-band top, at a charge of 0. Methods can differ by half an eV or more on such a carrier, even on one structure.", "The remaining notes are on the crystal's structure and ground state.", "Another structure of this formula, one from the Materials Project in space group Cmmm, lies 9 meV per atom below the crystal."]}, "run_times": {"this_property": ["Our DFT code, r²SCAN single point (18 atoms, 48 k-points): 13 s on 4 vCPUs (AMD EPYC).", "Our DFT code, HSE06 single point (18 atoms, 48 k-points): 56 s on 16 vCPUs (AMD EPYC).", "Our DFT code, r²SCAN single point with band energies (18 atoms, 100 k-points, bands at 4 k-points): 22 s on 4 vCPUs (AMD EPYC).", "Our DFT code, r²SCAN DFPT Γ-point phonons, permittivity and Born charges with their ground state (18 atoms, 75 k-points, further k-points of its own for the field's response): 65 s on 16 vCPUs (AMD EPYC).", "pydefect, finite-size charge corrections, 21 runs: 2 to 4 s each on 4 vCPUs, summing to 48 s.", "Its runs, timed or not, include those on the perfect crystal, and the semilocal search for the defect's structures."]}}